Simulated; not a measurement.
{"formula": "Ba2Ag2Al", "space_group": "C2/c", "property": "optical response and colour of a metal", "method": {"name": "r²SCAN", "program": "dft", "known_error": "In our tests on 21 metals, its reflectance near 633 nm missed the measured one by 4 percentage points in the median, but by 19 to 28 in copper, TiN and AuAl₂, and in an earlier test by 38 in VN."}, "notes": ["The spectrum is that of independent particles, without local fields or spin–orbit coupling. The free electrons' damping isn't calculated, but taken as 0.1 eV. The transitions between bands are smeared by 0.1 eV, and their lifetimes, which would smooth peaks and dips, are left out.", "A reflectance is a flat surface's at normal incidence, and the colour is that of its mirror reflection in daylight. They and ε are means over polarisations. The film is free-standing and has that mean ε, and the sunlight is AM1.5G. The sphere is far smaller than the wavelength, and a value for a range is a mean over photon energy.", "r²SCAN puts the filled d bands of Ag too high, so any transitions from them begin too low, in a true metal by some tenths of an eV.", "The lowest plasmon is taken as the first energy at which ε₁ rises through zero with an ε₂ under 2, or under 5 if that zero is sharp. The strongest peak of energy loss can lie far higher. Over 8 eV ε₁ often grazes zero, so the plasmon can be many eV wide, and another zero could have counted. Its energy hasn't been tested against measurement."], "values": {"unscreened_plasma_energy_of_free_electrons_eV": 2.39, "least_unscreened_plasma_energy_over_polarisations_eV": 2.2, "polarisation_of_plasmon_and_onset": "in the direction in which the crystal conducts best", "lowest_plasmon_eV": 8.01, "interband_onset_eV": null, "reflectance_percent": {"450 nm": 49, "550 nm": 63, "633 nm": 64, "650 nm": 64}, "permittivity_at_633_nm": {"ε1": -8.2, "ε2": 16}, "interband_ε2": {"0.5 eV": 59, "0.75 eV": 46, "1 eV": 34, "1.25 eV": 28, "1.5 eV": 24, "2 eV": 15, "3 eV": 5.8, "5 eV": 3.8}, "plasmonic_quality_−ε1/ε2_at_633_nm": 0.52, "colour_CIELAB": {"L*": 83, "a*": -3, "b*": 11, "C*": 12}, "sunlight_absorbed_by_an_opaque_piece_percent": 39, "daylight_through_a_10_nm_film_percent": 35, "width_of_hyperbolic_range_eV": 0.0, "absorption_of_a_small_sphere_in_water_um2_per_um3": {"400 to 700 nm": 31, "700 to 1350 nm": 4.9}, "mean_interband_ε2_from_800_to_2500_nm": 37}, "structure": {"cell": {"a": 10.926, "b": 6.451, "c": 8.834, "beta": 102.53}, "sites": [["Ba", "8f", 0.1537, 0.1235, 0.155], ["Ag", "8f", 0.1163, 0.3828, 0.4996], ["Al", "4e", 0, 0.6285, 0.25]], "relaxed_in": "r²SCAN", "starting_structure": "a calculated one from the Alexandria database"}, "ground_state": {"method": "r²SCAN", "program": "dft", "energy_above_hull_meV_per_atom": 37, "magnetic_order": "none"}, "notes_on_the_results": {"notes": ["The free electrons' plasma energy is 2.39 eV (2.6 at 22° from a, 2.3 along b and 2.2 at 34° from c). The plasmon is given for light polarised in the direction in which the crystal conducts best. That polarisation's ε₁ first rises through zero at 0.33 eV, but with an ε₂ of 96 that is too damped to count as a plasmon. The lowest zero that is sharp, or has little loss, is the plasmon at 8.01 eV.", "For light polarised in the direction in which the crystal conducts best, the ε₂ of the transitions between bands is already over 1 at 0.3 eV, the lowest energy that is looked at, so no onset is given. A clear window, in which it stays under 1 just above the plasmon, is looked for only where the plasmon lies under 5 eV.", "At 633 nm, depending on the polarisation, the reflectance runs from 60 to 70%, a contrast of 10 points.", "The absorption of a small sphere of it in water has no strong, clear peak between 0.5 and 5 eV, but rises to 81 μm² per μm³ by 5 eV. The sphere's plasmon needs ε₁ near −3.5 and a small ε₂.", "From 0.55 eV to 1.51 eV, ε₁ is negative for one polarisation and positive for another, and that is the widest of several such stretches. But to count as hyperbolic it has to be larger in size than ε₂ in both, and no such range is 0.05 eV wide. Within that stretch it comes nearest at 0.96 eV, where ε is −22 + 51i at 16° from c and 11 + 25i along b."]}, "run_times": {"this_property": ["r²SCAN single point with independent-particle optics (10 atoms, 196 k-points, 164 bands, k·p interpolation between the k-points): 75 s on 16 vCPUs (AMD EPYC)."]}}